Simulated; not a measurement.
{"reaction": "Ge(OtBu)2 → Ge(OtBu) + OtBu", "what": "Loss of OtBu from bis(tert-butoxo)germanium as a radical, in the gas", "ligands": {"OtBu": "tert-butoxo"}, "about": "Each species is calculated as one uncharged molecule in vacuum, in its lowest form found, whatever its form in a real solid, liquid or vapour. Molecules are chosen to fill series, and some have never been made.", "series": ["Loss of OtBu from M(OtBu)2 as a radical, in the gas", "Loss of X from GeX2 as a radical, in the gas"], "method": {"program": "The DFT code, in Gaussian basis sets, with all electrons and scalar relativity (X2C).", "structures": "Shapes, conformers and spins were searched with the learned potential OrbMol-v2. The lowest few of each spin were then relaxed in PBE0-D3(BJ), which also gave the harmonic vibrations. That used x2c-TZVPPall on C and H, and the energies' basis on other atoms.", "energies": "Single points on those structures, each with a search for lower electronic states, in x2c-TZVPPall (quadruple zeta from K on) with added diffuse functions, and with no counterpoise correction. Open shells are unrestricted, and so is a singlet where that lowers it. Each species has the spin that is lowest in ωB97M-V, which is the main method. ωB97M(2) is a double hybrid.", "CCSD(T)": "On restricted Hartree–Fock orbitals, in x2c-TZVPPall, plus MP2's change on going to x2c-QZVPPall with added diffuse functions. Hf to Hg instead have cc-pwCVTZ-PP and cc-pwCVQZ-PP, with core potentials. The valence is correlated, with any shells just under it, and the rest is frozen. It isn't extrapolated to a complete basis.", "thermal_terms": "An ideal gas at 1 bar, of rigid rotors with PBE0-D3(BJ)'s unscaled harmonic vibrations. The entropy of modes under about 100 cm⁻¹ is damped by Grimme's formula. Only one conformer counts, so entropies and free energies of floppy molecules are rough. All the methods share these terms, and the spin–orbit shift.", "charges_and_bond_orders": "Intrinsic charges and spin populations come from the DFT code's own form of intrinsic atomic orbitals, and bond orders are Wiberg–Mayer indices in similar orbitals.", "spin_orbit_coupling": "Only degenerate radicals' first-order lowering is counted, from their PBE0 orbitals, or for a free atom from the DFT code's built-in PBE atom."}, "check_against_measurements": "This reaction counts as unchecked, as the check had too few cases like it. On 36 measured main-group bond enthalpies (nearly all to H, halogens or alkyls, and none of them to Ga or In), ωB97M-V is off by a mean of 10 kJ/mol (3.1%), and passes the marks that were set beforehand.", "check_of_the_search": "Of 139 random reactions that were searched again, with 2.5 times the effort and other random starts, 0 of 263 species and 2 of 32 saddles came out over 4 kJ/mol lower. The largest fall in a barrier was 41 kJ/mol (13%). The reaction enthalpies moved by a mean of 0.1 kJ/mol (0.04%). That leaves out 1 whose repeat hadn't ended.", "products_less_reactants": {"enthalpy_at_298_K_kJ_per_mol": {"ωB97M-V": 384.0, "PBE0-D3(BJ)": 368.8, "r²SCAN-D4": 368.6, "ωB97M(2)": 393.8, "CCSD(T)": 392.0}, "agreement": "The 5 values agree on its sign. They span 25 kJ/mol, or 7% of ωB97M-V's.", "its_parts_kJ_per_mol": {"ωB97M-V electronic energy": 394.1, "spin–orbit shift": -0.8, "PBE0-D3(BJ) zero-point energy": -10.2, "heating to 298 K": 0.9}, "PBE0-D3(BJ)_entropy_at_298_K_J_per_mol_K": 191, "ωB97M-V_Gibbs_energy_at_1_bar_kJ_per_mol": {"298 K": 327, "500 K": 286, "700 K": 245}, "D3(BJ)_dispersion's_part_of_PBE0's_value_kJ_per_mol": 15.7}, "the_broken_bond_in_PBE0-D3(BJ)": {"ligand": "OtBu", "distances_Å": {"Ge–O": 1.8}, "bond_order": 0.88, "relaxed_force_constant_N_per_m": 309, "ligand's_intrinsic_charge_e": -0.41, "ligand's_Bader_charge_e": -0.64, "electronic_energy_to_part_the_unrelaxed_fragments_kJ_per_mol": 386, "their_relaxation_afterwards_kJ_per_mol": {"the rest": -2, "the ligand": -6}}, "ceilings_on_the_rate": {"method": "A rough ceiling, as no path was searched: the equilibrium constant, times the rate at which the two products would rejoin if every collision of hard spheres 5 Å across did so, and at most kT/h. A barrier to rejoining, a change of spin or the need to line up makes the real rate lower, perhaps by powers of ten. It's the forward rate alone, in the high-pressure limit, so a small molecule at a reactor's pressure can be far slower, and a surface far faster. The rates aren't checked against measurements, and an error of 10 kJ/mol changes one 8-fold at 300 °C. The methods share their entropies, whose error can be tenfold too, and isn't in the spread.", "200 °C": {"log10_of_the_rate_per_s": {"ωB97M-V": -22.4, "PBE0-D3(BJ)": -20.7, "r²SCAN-D4": -20.7, "ωB97M(2)": -23.5, "CCSD(T)": -23.3}, "spread_across_methods_in_powers_of_ten": 2.8, "in_ωB97M-V": {"set_by": "the products' parting", "ΔH_kJ_per_mol": 382, "log10_of_the_prefactor_of_exp(−ΔH/RT)_per_s": 19.8}}, "300 °C": {"log10_of_the_rate_per_s": {"ωB97M-V": -15.0, "PBE0-D3(BJ)": -13.6, "r²SCAN-D4": -13.6, "ωB97M(2)": -15.9, "CCSD(T)": -15.7}, "spread_across_methods_in_powers_of_ten": 2.3, "in_ωB97M-V": {"set_by": "the products' parting", "ΔH_kJ_per_mol": 381, "log10_of_the_prefactor_of_exp(−ΔH/RT)_per_s": 19.8}}, "400 °C": {"log10_of_the_rate_per_s": {"ωB97M-V": -9.8, "PBE0-D3(BJ)": -8.6, "r²SCAN-D4": -8.6, "ωB97M(2)": -10.5, "CCSD(T)": -10.4}, "spread_across_methods_in_powers_of_ten": 2.0, "in_ωB97M-V": {"set_by": "the products' parting", "ΔH_kJ_per_mol": 380, "log10_of_the_prefactor_of_exp(−ΔH/RT)_per_s": 19.7}}}, "species": [{"species": "Ge(OtBu)2", "name": "bis(tert-butoxo)germanium", "formula": "C8H18GeO2", "spin": "singlet", "spins_tried": ["singlet", "triplet"], "starts_relaxed": {"by the learned potential": 38, "by DFT, until clearly higher": 4}, "in_PBE0-D3(BJ)": {"bonds_to_the_centre": [{"ligand": "OtBu", "count": 1, "distances_Å": {"Ge–O": 1.8}, "bond_order": 0.88, "relaxed_force_constant_N_per_m": 309, "ligand's_intrinsic_charge_e": -0.41}, {"ligand": "OtBu", "count": 1, "distances_Å": {"Ge–O": 1.765}, "bond_order": 0.99, "relaxed_force_constant_N_per_m": 364, "ligand's_intrinsic_charge_e": -0.38}], "angles_degrees": {"O–Ge–O": [99]}, "centre's_charge_e": {"intrinsic": 0.79, "Bader": 1.27}, "dipole_moment_D": 1.6, "highest_filled_level_eV": -7.03, "orbital_gap_eV": 5.63, "zero_point_energy_kJ_per_mol": 659.8, "entropy_at_298_K_J_per_mol_K": 502, "strongest_harmonic_infrared_bands_[cm⁻¹,km/mol]": [[979, 298], [1000, 137], [1212, 207], [1387, 92], [3134, 173]], "atoms_Å": "Ge 0.000 0.000 0.000; C 0.342 4.039 0.688; C 0.048 2.623 1.157; C -1.389 2.521 1.653; C 1.022 2.220 2.257; O 0.230 1.786 0.018; H 0.227 4.753 1.505; H 1.363 4.105 0.310; H -0.340 4.318 -0.117; H -2.082 2.766 0.846; H -1.566 3.208 2.482; H -1.609 1.509 2.003; H 0.814 1.206 2.610; H 0.947 2.894 3.112; H 2.047 2.251 1.881; C 2.108 1.144 -2.540; C 0.785 0.449 -2.825; C 0.945 -0.546 -3.964; C -0.301 1.462 -3.157; O 0.392 -0.327 -1.689; H 2.867 0.407 -2.271; H 2.453 1.683 -3.425; H 1.997 1.854 -1.720; H 1.248 -0.037 -4.881; H 1.703 -1.289 -3.712; H 0.003 -1.064 -4.147; H -1.251 0.950 -3.326; H -0.422 2.172 -2.339; H -0.043 2.012 -4.064"}}, {"species": "Ge(OtBu)", "name": "(tert-butoxo)germanium", "formula": "C4H9GeO", "spin": "doublet", "⟨S²⟩_in_ωB97M-V": 0.753, "spins_tried": ["doublet", "quartet"], "starts_relaxed": {"by the learned potential": 50, "by DFT, until clearly higher": 2}, "in_PBE0-D3(BJ)": {"bonds_to_the_centre": [{"ligand": "OtBu", "count": 1, "distances_Å": {"Ge–O": 1.771}, "bond_order": 1.08, "relaxed_force_constant_N_per_m": 365, "ligand's_intrinsic_charge_e": -0.36}], "centre's_charge_e": {"intrinsic": 0.35, "Bader": 0.63}, "centre's_intrinsic_spin_population": 0.95, "dipole_moment_D": 1.34, "highest_filled_level_eV": -4.5, "orbital_gap_eV": 2.31, "zero_point_energy_kJ_per_mol": 328.4, "entropy_at_298_K_J_per_mol_K": 371, "strongest_harmonic_infrared_bands_[cm⁻¹,km/mol]": [[962, 174], [1207, 92], [1387, 53], [3119, 41], [3136, 53]], "atoms_Å": "Ge 0.000 0.000 0.000; C 0.319 2.967 2.819; C 0.041 1.515 2.471; C 1.044 0.597 3.151; C -1.381 1.133 2.849; O 0.198 1.414 1.047; H 1.330 3.241 2.514; H 0.221 3.133 3.893; H -0.384 3.620 2.300; H 2.060 0.857 2.849; H 0.853 -0.444 2.876; H 0.974 0.681 4.237; H -1.580 0.094 2.574; H -1.539 1.237 3.924; H -2.095 1.775 2.331"}}, {"species": "OtBu", "name": "tert-butoxyl radical", "formula": "C4H9O", "smiles": "CC(C)(C)[O]", "spin": "doublet", "⟨S²⟩_in_ωB97M-V": 0.754}], "run_times": ["search over shapes, conformers and spins, with the learned potential OrbMol-v2, 3 runs (14 to 29 atoms): 17 to 310 s each on 4 vCPUs (AMD EPYC, Intel Xeon).", "PBE0-D3(BJ) relaxations and vibrations, in the DFT code (29 atoms): 379 s on 16 vCPUs (AMD EPYC).", "single points in four functionals, with PBE0's charges and bond orders, in the DFT code (29 atoms): 232 s on 16 vCPUs (AMD EPYC).", "PBE0-D3(BJ) relaxations and vibrations, in the DFT code (15 atoms): 241 s on 8 vCPUs (AMD EPYC).", "single points in four functionals, with PBE0's charges and bond orders, in the DFT code (15 atoms): 200 s on 8 vCPUs (AMD EPYC).", "PBE0-D3(BJ) relaxations and vibrations, in the DFT code (14 atoms): 50 s on 4 vCPUs (AMD EPYC).", "single points in four functionals, with PBE0's charges and bond orders, in the DFT code (14 atoms): 85 s on 4 vCPUs (AMD EPYC).", "CCSD(T) in a triple-zeta basis, and MP2 in a quadruple-zeta one, in the DFT code (29 atoms): 53 s on one H200.", "CCSD(T) in a triple-zeta basis, and MP2 in a quadruple-zeta one, in the DFT code, 2 runs (14 to 15 atoms): 158 to 1,112 s each on 16 vCPUs (AMD EPYC).", "PBE0-D3(BJ) single points of the two unrelaxed fragments, in the DFT code (15 atoms): 23 s on 8 vCPUs (AMD EPYC)."]}